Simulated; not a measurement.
{"material": "amorphous Ge₃₆S₃₆Te₂₈", "family": "selector and phase-change alloys", "design": {"base": "Te", "second": "Ge", "second_percent": 36, "third": "S", "third_percent": 36, "fourth": null, "fourth_percent": 0}, "nominal_atomic_percent": {"Ge": 36.0, "S": 36.0, "Te": 28.0}, "method": "A learned potential (a NEP) cooled 6 melts of about 100 atoms (starting temperature 1200 K) at 0.7 K/ps, under 0.3 GPa, and another, PET-MAD, annealed them. r²SCAN+rVV10 then relaxed each glass's atoms and volume at 0 K. The melts were cooled under a load, which was chosen to bring six trial glasses near their measured densities. So fast a quench leaves more disorder than a real glass has, and the composition may really crystallise or unmix. VASP then calculated the cells in r²SCAN+rVV10 at one k-point, without spin. A cell counts as relaxed if no force is over 0.15 eV/Å. A learned potential proposes how the ions follow a strain or a field, and directions in which it slides are pinned. That can leave one cell's modulus a fifth too high. The moduli are Voigt's averages, an upper bound. Neighbours are counted within 0.4 Å of the sum of their covalent radii but not across four-membered rings, and their means are over the atoms. The mean bond length averages each kind of bond's median. The formation energy is from the elements' crystals and molecules, whose runs had their own cutoff and k-meshes, with no correction. The electrons' responses are plain r²SCAN's. The spectrum is of independent electrons on a finer mesh, with the empty bands raised by HSE06's shift. Tauc's line is fitted where α is 100,000 to 400,000 per cm. The index is at 1550 nm, from that spectrum alone. The index leaves out the defects' absorption, below the Tauc gap or under 0.25 eV in r²SCAN. A nearly gapless cell's index can be a fifth from the others'.", "check_against_measurements": {"summary": "Against measurements on chalcogenide films and glasses, this method's mean error, and its root-mean-square error in a change, were: density 3% low and 4% (32 cases, and 1 with no value); Young's modulus 14% low and 20% (32 cases); index 7% high and 11% (18 cases); dielectric constant κ 4% high and 24% (8 cases, and 2 with no value); Tauc gap 22% low and 29% (27 cases). Over amorphous materials of all sorts, they were 1% high and 2% for 50 bond lengths, and 1% high and 13% for 53 coordination numbers. Between like materials the Tauc gap did no better than predicting no change. There were too few cases to judge dielectric constant κ. No formation energy or thermal conductivity was compared.", "properties": {"density": {"bar": "met", "least_change_taken_as_resolved": "10%"}, "Young's modulus": {"bar": "missed, with an error in a change of 20%, against a bar of 13% and 44% for predicting no change", "least_change_taken_as_resolved": "22%"}, "refractive index": {"bar": "missed, with an error in a change of 11%, against a bar of 3.5% and 22% for predicting no change", "least_change_taken_as_resolved": "13%"}, "mean bond length": {"bar": "missed, with an error in a change of 2.7% among films, against a bar of 2% and 22% for predicting no change", "least_change_taken_as_resolved": "4%"}, "mean coordination number": {"bar": "missed, with an error in a change of 13% (15% among films), against a bar of 10% and 69% for predicting no change", "least_change_taken_as_resolved": "17%"}}, "failed": {"Tauc gap, between like materials": "an error in a change of 29%, against a bar of 9% and 24% for predicting no change"}}, "remarks": ["Tauc's line is fitted to the cells' mean r²SCAN spectrum of independent electrons, raised by that much, where α is 100,000 to 400,000 cm⁻¹."], "density_g_per_cm3": {"mean": 4.113, "standard_error": 0.046, "cells": 6}, "youngs_modulus_gpa": {"mean": 22.455, "standard_error": 1.361, "cells": 6}, "refractive_index": {"mean": 2.954, "standard_error": 0.061, "cells": 4}, "static_dielectric_constant": {"mean": 12.475, "standard_error": 0.719, "cells": 4}, "tauc_gap_ev": {"mean": 0.964, "standard_error": 0.068, "cells": 4}, "mean_coordination": {"mean": 2.717, "standard_error": 0.008, "cells": 6}, "mean_bond_length_angstrom": {"mean": 2.426, "standard_error": 0.002, "cells": 6}, "formation_energy_ev_per_atom": {"mean": -0.127, "standard_error": 0.002, "cells": 6}, "reuss_lower_bound_on_youngs_modulus_gpa": 20.814, "neighbours": {"Ge": {"Ge": {"number": 0.306, "median_distance_angstrom": 2.514}, "S": {"number": 2.056, "median_distance_angstrom": 2.249}, "Te": {"number": 1.394, "median_distance_angstrom": 2.633}}, "S": {"Ge": {"number": 2.056, "median_distance_angstrom": 2.249}}, "Te": {"Ge": {"number": 1.792, "median_distance_angstrom": 2.633}, "Te": {"number": 0.429, "median_distance_angstrom": 2.781}}}, "spectrum": {"note": "Near and below the gap it includes the defect states that so fast a quench leaves.", "photon_energy_ev": [0.5, 1.0, 1.5, 2.0, 2.5, 3.0, 3.5, 4.0], "epsilon_2": [0.0, 0.086, 1.686, 4.151, 5.694, 6.633, 7.534, 7.882]}, "notes_on_the_results": {"remarks": ["HSE06's highest filled and lowest empty levels at Γ, which may be a defect's, lie 1.04, 1.09, 1.37, 1.39 eV apart in the cells. It puts the six levels on each side of the gap 0.44 eV further apart, on average, than r²SCAN does.", "The cells' own indices are 3.022, 3.071, 2.922, 2.792, and those cells' mean density is 4.110 g/cm³."]}, "run_times": ["melt and quench on a learned NEP in LAMMPS, and an anneal on PET-MAD-S 1.6, 6 runs (100 atoms): 1,160 to 1,231 s each on 4 vCPUs (AMD EPYC).", "r²SCAN+rVV10 relaxation in VASP, 6 runs (100 atoms): 561 to 2,562 s each on 16 vCPUs (AMD EPYC).", "r²SCAN response to a field in VASP, 4 runs (100 atoms): 1,311 to 2,131 s each on 16 vCPUs (AMD EPYC, Intel Xeon).", "r²SCAN+rVV10 force constants in VASP, 4 runs (100 atoms): 567 to 896 s each on 16 vCPUs (AMD EPYC, Intel Xeon).", "r²SCAN+rVV10 elastic constants in VASP, 6 runs (100 atoms): 937 to 2,068 s each on 16 vCPUs (AMD EPYC).", "HSE06 levels in VASP, 4 runs (100 atoms): 150 to 265 s each on 16 vCPUs (AMD EPYC, Intel Xeon).", "r²SCAN optical spectrum in VASP, 4 runs (100 atoms): 489 to 1,478 s each on 16 vCPUs (AMD EPYC)."]}